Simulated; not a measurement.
{"formula": "YAu8", "space_group": "I4/mmm", "property": "relaxed structure and formation energy", "method": {"name": "r²SCAN", "program": "dft", "known_error": "On alloys and other crystals with few anions or none in our tests, it missed measured formation enthalpies by 0.05 eV per atom and volumes by 1.5% on average. Its competing phases and elements may have used any of our builds. Put on one zero, their energies agreed within 0.13 meV per atom in nine of ten, but about one magnetic run in fifty ended in another state."}, "notes": ["A learned potential took the relaxation's first steps, and DFT finished it. No distortion of lower symmetry was looked for, except any that an order of spins or orbitals brings, so the crystal may be unstable against one.", "The values with spin–orbit coupling rest on a further run, with no atom moved. All the others leave it out.", "The hull is built from a list of measured and predicted phases of these elements, in the same method. Most of those were relaxed by a learned potential and then loosely by DFT, which in a few left the potential's cell as it was.", "In our tests the cohesive energies of 22 transition metals missed by 0.4 eV per atom on average, and a compound carries its elements' errors in proportion.", "The states at the Fermi level are averaged over about 0.1 eV.", "A label such as Au1 counts that element's sites, in the structure's order.", "The formation energy is relative to hcp Y (ferromagnetic in r²SCAN, unlike the real metal; the moments lower that metal by about 40 meV per Y atom) and fcc Au.", "Our list of phases has no other structure of this formula, so none was compared."], "values": {"formation_energy_eV_per_atom": -0.287, "energy_above_hull_meV_per_atom": 62, "cohesive_energy_eV_per_atom": 3.79, "band_gap_eV": 0.0, "states_at_fermi_level_per_eV_per_atom": 0.34, "unenhanced_sommerfeld_coefficient_mJ_per_K2_per_mol_of_atoms": 0.8, "density_g_per_cm3": 16.55, "volume_Å3_per_atom": 18.56, "magnetic_order": "none", "formation_energy_with_spin_orbit_eV_per_atom": -0.286, "band_gap_with_spin_orbit_eV": 0.0, "states_at_fermi_level_with_spin_orbit_per_eV_per_atom": 0.35, "dimensions_of_bonding": 3, "is_polar": false, "nearest_neighbours_Å": {"Au–Au": 2.88, "Y–Au": 2.93}, "neighbours": {"Y": "12 Au (4 at 2.93 and 8 at 3.01 Å) [cuboctahedron]", "Au1": "10 Au at 2.90 to 3.01 Å and 2 Y at 3.01 Å [cuboctahedron]", "Au2": "11 Au at 2.88 to 3.01 Å and 1 Y at 2.93 Å [cuboctahedron]"}, "lowest_mixture_of_other_formulas": [{"formula": "YAu6", "space_group": "P4_2/ncm", "share_of_atoms": 0.778, "formation_energy_eV_per_atom": -0.448, "structure_is_by_analogy": true}, {"formula": "Au", "share_of_atoms": 0.222}], "energy_above_that_mixture_meV_per_atom": 62}, "structure": {"cell": {"a": 8.741, "c": 4.372}, "sites": [["Y", "2a", 0, 0, 0], ["Au", "8h", 0.3321, 0.3321, 0], ["Au", "8i", 0.3354, 0, 0]], "relaxed_in": "r²SCAN", "before_relaxation": {"source": "a calculated one from the Alexandria database", "space_group": "I4/mmm", "cell": {"a": 8.816, "c": 4.426}, "sites": [["Y", "2a", 0, 0, 0], ["Au", "8h", 0.3325, 0.3325, 0], ["Au", "8i", 0.3353, 0, 0]]}}, "notes_on_the_results": {"notes": ["No lower state came from starting with parallel spins."]}, "run_times": {"relaxation_and_ground_state": ["The learned potential PET-MAD, first guess at the structure, which DFT may not use (9 atoms): 15 s on 4 vCPUs (AMD EPYC).", "r²SCAN single point, 5 runs (9 atoms): from 8 s (180 k-points, light settings) to 20 s (180 k-points, spin-polarised, light settings) on 4 vCPUs, summing to 72 s.", "r²SCAN relaxation, 2 runs (9 atoms): 10 s (320 k-points, 9 steps) and 14 s (648 k-points, 5 steps) on 16 vCPUs (AMD EPYC).", "r²SCAN single point with band energies (9 atoms, 320 k-points, bands at 140 k-points): 20 s on 16 vCPUs (Intel Xeon).", "r²SCAN single point with density of states (9 atoms, 192 k-points, 1,536-point k-mesh for the density of states): 28 s on 4 vCPUs (AMD EPYC).", "r²SCAN+SOC single point with density of states (9 atoms, 192 k-points, 1,536-point k-mesh for the density of states): 37 s on 16 vCPUs (AMD EPYC).", "Together these used 29 vCPU-minutes."]}}